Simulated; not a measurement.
{"formula": "AgPtO3", "space_group": "R-3", "property": "electric field gradients and quadrupole couplings", "method": {"name": "r²SCAN", "program": "dft", "known_error": "In our tests on 74 crystals, 83 quadrupole couplings of various elements lay typically 10% from the measured ones, and within 25% four times in five, though small ones can be far off."}, "notes": ["The gradients are for atoms at rest. Vzz is the tensor's principal value of largest size. A coupling is the size of eQVzz/h, for the isotope's tabulated quadrupole moment Q (Stone, IAEA, INDC(NDS)-0833, 2021).", "Spin–orbit coupling is left out, which can move the gradients at and beside Pt. In our tests it moved some heavy elements' by next to nothing, and Bi's in Bi₂Se₃ by over half."], "caution": "Some of these results are doubtful; see the notes after them.", "values": {"sites": {"Ag": {"Vzz_1e21_V_per_m2": 0.85, "asymmetry": 0.0}, "Pt": {"Vzz_1e21_V_per_m2": null}, "O": {"Vzz_1e21_V_per_m2": -11.6, "asymmetry": 0.22, "Vzz_axis": "at 84° to its shortest bond (to Pt)", "isotope": "17O", "quadrupole_coupling_size_MHz": 7.17, "highest_NQR_line_MHz": 2.13}}}, "structure": {"cell": {"a": 5.294, "c": 15.619}, "sites": [["Ag", "6c", 0, 0, 0.1365], ["Pt", "6c", 0, 0, 0.3364], ["O", "18f", 0.0091, 0.3793, 0.9296]], "relaxed_in": "r²SCAN", "starting_structure": "a calculated one, made by putting other elements into a structure from the Materials Project or the Crystallography Open Database and relaxing it with the learned potential PET-OMat"}, "ground_state": {"method": "r²SCAN", "program": "dft", "energy_above_hull_meV_per_atom": 64, "magnetic_order": "none"}, "notes_on_the_results": {"notes": ["In 10²¹ V/m², Vzz comes out as −6.75 (asymmetry 0.00) at Pt. That isn't given as a value, since it's what is left of large parts that cancel, on which our codes have disagreed.", "By Löwdin's projections, O's p orbital along the axis of Vzz holds 1.81 electrons, and the two across it 1.54 each on average. These counts move charge from anions to cations, so they compare only between sites with like neighbours, and to about 0.03 electron. In our tests such counts followed large changes of a gradient, but not always those of about 10%.", "At Ag, a coarser mesh of k-points may change the gradient by up to a quarter, or by 0.04 × 10²¹ V/m² where it is small.", "The remaining notes are on the crystal's structure and ground state.", "The crystal lies 64 meV per atom above another structure of this formula, one from our own calculations in space group Cmmm."]}, "run_times": {"this_property": ["r²SCAN single point with electric field gradients, 2 runs (10 atoms): 9 s (1,600 k-points) and 16 s (3,584 k-points) on 16 vCPUs (AMD EPYC).", "r²SCAN single point (10 atoms, 800 k-points): 8 s on 16 vCPUs (AMD EPYC).", "Together these used 8.8 vCPU-minutes."]}}